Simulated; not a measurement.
{"formula": "Ba2HfTiN4", "space_group": "P4mm", "property": "relaxed structure and formation energy", "method": {"name": "r²SCAN", "program": "dft", "known_error": "On compounds other than oxides and halides in our tests, it missed measured formation enthalpies by 0.06 eV per atom and volumes by 1.6% on average. Its competing phases and elements may have used any of our builds. Put on one zero, their energies agreed within 0.13 meV per atom in nine of ten, but about one magnetic run in fifty ended in another state."}, "notes": ["A learned potential took the relaxation's first steps, and DFT finished it. No distortion of lower symmetry was looked for, except any that an order of spins or orbitals brings, so the crystal may be unstable against one.", "The values with spin–orbit coupling rest on a further run, with no atom moved. All the others leave it out.", "The hull is built from a list of measured and predicted phases of these elements, in the same method. Most of those were relaxed by a learned potential and then loosely by DFT, which in a few left the potential's cell as it was.", "In our tests the cohesive energies of 22 transition metals missed by 0.4 eV per atom on average, and a compound carries its elements' errors in proportion.", "A label such as Ba1 counts that element's sites, in the structure's order.", "The formation energy is relative to bcc Ba, hcp Hf, ω-Ti (lower in r²SCAN than its usual form) and N₂ molecules.", "Our list of phases has no other structure of this formula, so none was compared.", "The gap in r²SCAN is typically 20 to 30% too narrow, by our tests."], "structure": {"cell": {"a": 4.055, "c": 8.242}, "sites": [["Ba", "1a", 0, 0, 0], ["Ba", "1b", 0.5, 0.5, 0.3194], ["Hf", "1a", 0, 0, 0.5911], ["Ti", "1b", 0.5, 0.5, 0.7571], ["N", "1a", 0, 0, 0.3499], ["N", "1b", 0.5, 0.5, 0.976], ["N", "2c", 0.5, 0, 0.6834]], "relaxed_in": "r²SCAN", "before_relaxation": {"source": "a calculated one from the Open Quantum Materials Database", "space_group": "P4mm", "cell": {"a": 4.066, "c": 8.263}, "sites": [["Ba", "1a", 0, 0, 0], ["Ba", "1b", 0.5, 0.5, 0.3208], ["Hf", "1a", 0, 0, 0.5914], ["Ti", "1b", 0.5, 0.5, 0.7565], ["N", "1a", 0, 0, 0.3496], ["N", "1b", 0.5, 0.5, 0.979], ["N", "2c", 0.5, 0, 0.6831]]}}, "values": {"formation_energy_eV_per_atom": -1.544, "energy_above_hull_meV_per_atom": 6, "cohesive_energy_eV_per_atom": 5.83, "band_gap_eV": 1.22, "gap_is_direct": true, "least_direct_gap_eV": 1.22, "density_g_per_cm3": 6.83, "volume_Å3_per_atom": 16.94, "magnetic_order": "none", "formation_energy_with_spin_orbit_eV_per_atom": -1.544, "band_gap_with_spin_orbit_eV": 1.13, "least_direct_gap_with_spin_orbit_eV": 1.13, "dimensions_of_bonding": 3, "is_polar": true, "nearest_neighbours_Å": {"Ti–N": 1.8, "Hf–N": 1.99, "Ba–N": 2.83}, "neighbours": {"Ba1": "9 N (4 at 2.87, 1 at 2.88 and 4 at 3.30 Å)", "Ba2": "5 N (1 at 2.83 and 4 at 2.88 Å) [BaN₅ square pyramid; 4 more N at 3.62 Å]", "Hf": "5 N (1 at 1.99 and 4 at 2.17 Å) and 4 Ti at 3.18 Å [HfN₅ square pyramid]", "Ti": "5 N (1 at 1.80 and 4 at 2.12 Å) and 4 Hf at 3.18 Å [TiN₅ square pyramid]", "N1": "1 Hf at 1.99 Å and 5 Ba at 2.88 Å", "N2": "1 Ti at 1.80 Å and 5 Ba (1 at 2.83 and 4 at 2.87 Å)", "N3": "2 Ti at 2.12 Å, 2 Hf at 2.17 Å and 2 Ba at 3.30 Å"}, "shortest_distances_of_other_pairs_Å": {"Ba–Hf": 3.37, "Ba–Ti": 3.5, "Ba–Ba": 3.89}, "lowest_mixture_of_other_formulas": [{"formula": "BaHfN2", "space_group": "P4/nmm", "share_of_atoms": 0.5, "formation_energy_eV_per_atom": -1.575, "structure_is_from": "the Materials Project"}, {"formula": "BaTiN2", "space_group": "P4/nmm", "share_of_atoms": 0.5, "formation_energy_eV_per_atom": -1.525, "structure_is_by_analogy": true}], "energy_above_that_mixture_meV_per_atom": 6}, "notes_on_the_results": {"notes": ["Through its 9 N, Ba1 shares faces with 4 Ba, 1 Hf and 4 Ti, edges with 4 Ba, and corners with 4 Ba and 5 Hf. Through its 5 N, Ba2 shares edges with 8 Ba, and corners with 4 Ba (Ba–N–Ba 170°), 4 Hf and 1 Ti. Through its 5 N, Hf shares a face with 1 Ba, edges with 4 Ti, and corners with 9 Ba and 4 Hf (Hf–N–Hf 139°). Through its 5 N, Ti shares faces with 4 Ba, edges with 4 Hf, and corners with 1 Ba and 4 Ti (Ti–N–Ti 147°).", "No moments survive from a start with parallel spins.", "The band gap is direct, at Z. The valence bands are as high at A, to within 0.01 eV. The conduction bands are as low at Γ, to within 0.01 eV."]}, "run_times": {"relaxation_and_ground_state": ["The learned potential PET-MAD, first guess at the structure, which DFT may not use (8 atoms): 13 s on 4 vCPUs (AMD EPYC).", "r²SCAN single point, 3 runs (8 atoms): from 6 s (75 k-points) to 12 s (294 k-points) on 4 vCPUs (AMD EPYC), summing to 30 s.", "r²SCAN relaxation (8 atoms, 64 k-points, 6 steps): 13 s on 4 vCPUs (AMD EPYC).", "r²SCAN single point with band energies, 6 runs (8 atoms, 64 k-points): from 6 s (bands at 6 k-points) to 11 s (bands at 63 k-points) on 4 vCPUs (AMD EPYC), summing to 51 s.", "r²SCAN+SOC single point with band energies (8 atoms, 75 k-points, bands at 11 k-points): 17 s on 4 vCPUs (AMD EPYC).", "Together these used 8.3 vCPU-minutes."]}}